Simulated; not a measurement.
{"formula": "CsHTe", "space_group": "Amm2", "property": "refractive index and optical absorption", "method": {"name": "r²SCAN+rVV10 by independent particles, moved to HSE06's gap, without excitons, local fields, phonons or spin–orbit coupling", "program": "dft", "known_error": "In our tests on 54 crystals with direct gaps over 1.2 eV, it missed the refractive index measured below the gap by 3% on average, while Abbe numbers were about a quarter too high, and absorption near the edge was often only half the measured."}, "notes": ["Local fields, which are strong in a molecule or a molecular ion, would lower the index most along its bonds, and can halve the birefringence. If p, d or f levels of Te form a band edge, spin–orbit coupling mixes them, which can brighten a weak or forbidden transition, though not one that parity forbids, and can shrink the spread between polarisations.", "The onsets share the error of HSE06's gap. In our tests on 150 semiconductors to which it gave 1 to 4 eV, HSE06 missed the measured gap by 0.3 eV on average, and was up to about 1 eV too narrow in ionic ones.", "Coordinates of k are in the reciprocal axes of the conventional cell.", "The remaining notes are on the crystal's structure and ground state.", "Without spin–orbit coupling, a narrow gap in r²SCAN+rVV10 of a compound of Sb, Te, Hg or Tl can be too wide as well as too narrow.", "With spin–orbit coupling a gap in r²SCAN+rVV10 is usually too narrow, so it needn't be nearer the real one than the gap without."], "caution": "Some of these results are doubtful; see the notes after them.", "values": {"refractive_index_at_long_wavelengths": 2.15, "electronic_permittivity": 4.6, "refractive_index_at_589_nm": 2.37, "refractive_index_at_589_nm_by_polarisation": {"along a": 2.98, "along b": 2.01, "along c": 1.98}, "birefringence_at_long_wavelengths": 0.628, "birefringence_at_589_nm": 1.001, "abbe_number": null, "onset_of_direct_absorption_at_1_per_μm_eV": 2.96, "onset_above_band_gap_eV": 1.72, "onset_of_direct_absorption_at_10_per_μm_eV": 3.04, "direct_absorption_at_589_nm_per_μm": 0.36, "efficiency_of_an_ideal_solar_cell_0.5_μm_thick_by_direct_absorption_percent": 5.6}, "structure": {"cell": {"a": 6.466, "b": 6.083, "c": 10.614}, "sites": [["Cs", "2a", 0, 0, 0], ["Cs", "2b", 0.5, 0, 0.3346], ["H", "4d", 0, 0.0618, 0.3034], ["Te", "4c", 0.2826, 0, 0.6673]], "relaxed_in": "r²SCAN+rVV10", "starting_structure": "a calculated one from the Alexandria database"}, "ground_state": {"method": "r²SCAN+rVV10", "program": "dft", "energy_above_hull_meV_per_atom": 12, "magnetic_order": "none"}, "notes_on_the_results": {"notes": ["Every transition is moved up by 0.52 eV, which makes the least direct gap 1.63 eV, as in HSE06. The band gap in HSE06 is 1.25 eV, and without phonons nothing is absorbed between the two.", "The transition across r²SCAN+rVV10's least direct gap, at a point near k = (0.5, 0.63, 0.04), is forbidden or nearly so: its Kane energy 2|p|²/m is under 0.01 eV. The first transition at that point whose mean Kane energy is 1 eV or more lies 1.49 eV higher.", "Direct absorption that is under 1 per μm, but can still matter in a thick piece, begins at the least direct gap of 1.63 eV.", "Some polarisation reaches 1 per μm at 2.95 eV, and at 3.89 eV all of them do, a spread of 0.94 eV. By axis, it is first reached at 2.95 eV along a, 3.58 eV along b and 3.89 eV along c.", "Up to 9 eV, the mean ε₂, smoothed by 0.1 eV, has peaks of 9.8 at 3.2 eV, 6.8 at 5.5 eV, 3.6 at 6.9 eV and 3.4 at 8.2 eV.", "Light of 589 nm lies above the direct gap, so the index there is the real part of a complex one, which we haven't tested and which can change fast with the wavelength. The mean index rises by 0.2439 from 656 to 486 nm, for an Abbe number of 5.6, which doesn't count, since the crystal absorbs at or near those wavelengths.", "Sunlight (AM1.5G) offers 37.8 mA/cm² above the band gap of 1.25 eV, of which a film 500 nm thick on a mirror, with no reflection at its front, absorbs 6.7 by direct transitions. With only the radiative loss of a perfect absorber with that gap, a film's efficiency would be 5.6%. With so indirect a gap a real film also absorbs with a phonon's help, as silicon does, and could be far more efficient.", "Spin–orbit coupling, which is left out, narrows the least direct gap by 0.20 eV, and may move the onsets by as much. The absorption at 589 nm could then be much stronger."]}, "run_times": {"this_property": ["HSE06 single point with band energies (6 atoms, 90 k-points, bands at 10 k-points): 17 s on 16 vCPUs (Intel Xeon).", "r²SCAN+rVV10 single point with independent-particle optics (6 atoms, 144 k-points, 36-point k-mesh for the optics, 63 bands, k·p interpolation between the k-points): 26 s on 4 vCPUs (AMD EPYC).", "r²SCAN+rVV10 single point with independent-particle optics (6 atoms, 144 k-points, 1 k-point for the optics, 11 empty bands): 16 s on 4 vCPUs (AMD EPYC).", "Together these used 7.3 vCPU-minutes."]}}